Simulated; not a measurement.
{"formula": "CoSbTe", "space_group": "P2/m", "property": "Bader charges", "method": {"name": "r²SCAN, with Bader's analysis of the density", "program": "our DFT code", "known_error": "In our tests on over 100 crystals, our DFT code's and VASP's mean charges of an element differed by 0.01 e in the median, and by about 0.3 e at most, in perchlorates, where our DFT code's match a calculation with all the electrons."}, "notes": ["Sites are numbered by element in the order of the structure's list, and are given only where an element's atoms differ by 0.05 e or more.", "A Bader charge is not an oxidation state: in a salt it's usually smaller, and in an alloy it also counts how the atoms share the space.", "Our own script averages the atoms' charges, and gives any maximum of the density on a bond between two like atoms of a non-metal or metalloid to those atoms.", "Electrons between the atoms, as in an electride, count as an atom's unless the density has a maximum there.", "The values leave out spin–orbit coupling.", "The remaining notes are on the crystal's structure and ground state.", "r²SCAN can give a metal moments that are too large, or that the real one lacks, and can choose the wrong order."], "values": {"mean_charges_e": {"Co": -0.05, "Sb": 0.12, "Te": -0.07}, "charges_of_unlike_sites_e": {"Co1": 0.03, "Co2": -0.12}, "mean_basin_volumes_Å3": {"Co": 13.0, "Sb": 24.3, "Te": 25.6}}, "structure": {"cell": {"a": 5.298, "b": 3.809, "c": 6.235, "beta": 90.94}, "sites": [["Co", "1a", 0, 0, 0], ["Co", "1h", 0.5, 0.5, 0.5], ["Sb", "2m", 0.2175, 0, 0.6359], ["Te", "2n", 0.2785, 0.5, 0.143]], "relaxed_in": "r²SCAN", "starting_structure": "a calculated one from the Materials Project"}, "ground_state": {"method": "r²SCAN", "program": "our DFT code", "energy_above_hull_meV_per_atom": 42, "magnetic_order": "ferromagnetic"}, "notes_on_the_results": {"notes": ["The remaining notes are on the crystal's structure and ground state.", "The crystal lies 42 meV per atom above another structure of this formula, one built by analogy with a form of FeSbTe, in space group P2_1/c."]}, "run_times": {"this_property": ["Our DFT code, r²SCAN single point with Bader charges (6 atoms, 672 k-points, spin-polarised): 44 s on 16 vCPUs (AMD EPYC)."]}}